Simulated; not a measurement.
{"formula": "P3N5", "space_group": "C2/c", "property": "thermal expansion", "method": {"name": "the quasi-harmonic approximation to first order (Grüneisen's relation), by finite displacements in r²SCAN", "program": "The DFT code for the forces and stresses, with our own scripts for the phonons and their sums", "known_error": "In our test of r²SCAN on 31 insulators without moments, mostly simple and all bonded in three dimensions, which left out unsettled results, the mean coefficient near 300 K was typically 9% from the measured one, and nine in ten were within 20%."}, "notes": ["Wavevectors q are in the reciprocal axes of the conventional cell.", "The remaining notes are on the crystal's structure and ground state.", "A measured crystal that otherwise matches it is reported with a distortion to a lower symmetry, which the calculated one lacks.", "The gap in r²SCAN is typically 20 to 30% too narrow, by our tests."], "structure": {"cell": {"a": 8.132, "b": 5.862, "c": 9.183, "beta": 115.73}, "sites": [["P", "4e", 0, 0.4825, 0.25], ["P", "8f", 0.134, 0.2041, 0.0551], ["N", "4a", 0, 0, 0], ["N", "8f", 0.1315, 0.3612, 0.1914], ["N", "8f", 0.1448, 0.3554, 0.9001]], "relaxed_in": "r²SCAN", "starting_structure": "a measured one from the Crystallography Open Database"}, "values": {"mean_linear_expansion_at_300_K_1e-6_per_K": null}, "ground_state": {"method": "r²SCAN", "program": "dft", "energy_above_hull_meV_per_atom": 0, "magnetic_order": "none"}, "notes_on_the_results": {"notes": ["The expansion isn't settled, since its modes vary too much over the zone: a set of wavevectors and a finer one give mean linear coefficients of −1.2 and −1.1 × 10⁻⁶/K, and differ by up to 1.1 in one direction. Also, its modes vary so much over the zone that these wavevectors don't stand for them, to judge by the learned potentials PET-OMAD and PET-MAD, on structures that the potentials relaxed and DFT didn't. The numbers that follow may be far off, and aren't counted as results. The phonons are frozen waves at 4 special wavevectors, in supercells of up to 32 atoms, with the crystal pulled and pushed by up to 0.8%. As a check, a set that samples the zone more coarsely (one special wavevector, in a supercell of 32 atoms) gives a mean coefficient of −1.2 × 10⁻⁶/K and a mean Grüneisen parameter of −0.30, both at 300 K. In one direction the two sets' coefficients differ by up to 1.1 × 10⁻⁶/K. Both sets were chosen from the lattice alone, since none of the learned potentials could guide the choice.", "At 300 K the mean linear coefficient is −1.1 × 10⁻⁶/K: 0.0 along a, −4.7 along b and −0.1 along c. The mean coefficient is −2.0 at 100 K, −1.8 at 200 K, −0.6 at 400 K, −0.1 at 500 K, 0.4 at 700 K, 0.8 at 1000 K and 1.0 at 1300 K, and averages 0.2 from 300 to 1000 K. The modes and the stiffness are kept as at 0 K, so above 300 K a real crystal's coefficient usually rises further than these do.", "At 300 K the coefficient is the mean Grüneisen parameter, −0.29, times the heat capacity, 1.81 J/(K cm³), over three times the bulk modulus, 150.5 GPa by Reuss's bound, all at the volume that zero-point motion gives at 0 K. The first two multiply to the thermal pressure coefficient, by which the pressure rises at fixed volume: −0.52 MPa/K. The full quasi-harmonic approximation, which lets the crystal soften as it swells and here, as a simplification, takes each frequency as a straight line in the strain, gives −1.2 × 10⁻⁶/K, and in insulators tends to overshoot.", "The lowest third of the modes, at 242 cm⁻¹ on average and with 68% of their kinetic energy on N, have a Grüneisen parameter of −1.09, and add −2.4 × 10⁻⁶/K to the mean coefficient. For the middle third (555 cm⁻¹, 50% on N) those are 0.59 and 0.8, and for the highest (1115 cm⁻¹, 69% on N) 0.94 and 0.4. In the coarser set of wavevectors the parameters differ from these by up to 0.04, and the frequencies by up to 1%.", "Modes with a negative Grüneisen parameter, which stiffen as the crystal swells, take 2.8 × 10⁻⁶/K from the mean coefficient, which is more than the rest adds. They lie at 117 cm⁻¹ on average, with 72% of their kinetic energy on N.", "In so low a symmetry the expansion's principal directions needn't be the cell's axes. The three principal coefficients are −4.7, −0.9 and 2.2 × 10⁻⁶/K at 300 K. The lowest lies at 90° to a, 0° to b and 90° to c, and the highest at 57° to a, 90° to b and 59° to c. At that rate β changes by −0.16° for each 1000 K.", "Zero-point motion changes the static crystal's volume by +0.66%, and warming to 300 K by a further −0.14%, which makes 12.39 Å³ per atom. That takes the bulk modulus from the static crystal's 150.2 GPa to 150.5. The heat capacity at 300 K is 13.5 J/(K·mol of atoms) at constant volume, and 13.5 at constant pressure.", "The calculated modes' frequencies follow, in cm⁻¹ at the volume of 0 K, with each one's Grüneisen parameter under an even pressure in brackets. At q = (0, 0, 1/2), which stands for 25.0% of the zone: 2 × 113 (−1.93), 2 × 130 (−3.20), 2 × 149 (−0.50), 2 × 159 (−1.86), 2 × 207 (1.26), 2 × 257 (0.00), 2 × 374 (0.26), 2 × 386 (0.46), 2 × 407 (0.80), 2 × 432 (0.15), 2 × 466 (0.92), 2 × 490 (0.59), 2 × 554 (0.31), 2 × 648 (0.59), 2 × 719 (0.84), 2 × 800 (1.08), 2 × 817 (0.85), 2 × 868 (0.82), 2 × 885 (0.80), 2 × 1027 (1.39), 2 × 1155 (1.11), 2 × 1342 (0.31), 2 × 1393 (0.67), 2 × 1404 (0.88). At q = (1/2, 1/2, 1/2), which stands for 25.0% of the zone: 75 (−11), 131 (−2.33), 144 (−1.01), 149 (−0.38), 160 (−2.38), 187 (−0.10), 192 (0.39), 213 (−0.57), 251 (−1.03), 258 (0.51), 320 (0.37), 338 (0.72), 349 (0.21), 358 (0.04), 372 (0.14), 384 (0.17), 412 (0.07), 416 (1.03), 424 (0.54), 438 (0.22), 450 (0.22), 465 (0.61), 483 (0.44), 487 (1.04), 557 (0.83), 569 (0.77), 586 (0.54), 650 (0.43), 684 (0.60), 736 (1.06), 744 (0.76), 776 (1.10), 800 (1.09), 827 (0.95), 848 (0.87), 900 (0.96), 904 (0.72), 934 (1.36), 957 (0.94), 1028 (1.13), 1147 (1.10), 1177 (1.05), 1320 (0.52), 1330 (0.54), 1356 (0.31), 1394 (1.12), 1400 (0.50), 1514 (0.78). At q = (1/2, 1/2, 0), which stands for 25.0% of the zone: 55 (−14), 114 (−6.84), 139 (−1.89), 146 (−0.32), 171 (−0.49), 183 (−0.29), 189 (−1.22), 200 (−0.71), 246 (0.39), 304 (0.42), 325 (−0.15), 332 (0.57), 345 (0.61), 364 (0.19), 365 (0.26), 391 (0.48), 402 (0.13), 418 (0.13), 432 (1.20), 433 (0.03), 441 (0.12), 454 (0.54), 473 (0.48), 504 (0.88), 555 (0.85), 562 (0.72), 599 (0.61), 651 (0.52), 666 (0.68), 734 (1.07), 751 (0.70), 796 (0.97), 802 (1.07), 807 (1.03), 845 (0.88), 881 (0.90), 941 (0.90), 946 (0.85), 978 (1.34), 984 (1.10), 1148 (1.09), 1184 (1.05), 1303 (0.70), 1338 (0.32), 1348 (0.37), 1393 (1.14), 1431 (0.27), 1496 (0.97). At the zone-boundary point q = (1, 0, 0), which stands for 25.0% of the zone: 109 (−4.00), 143 (−1.17), 145 (−4.43), 153 (−3.61), 195 (−0.91), 246 (−0.59), 247 (0.65), 267 (−0.14), 295 (−0.14), 299 (0.64), 328 (0.06), 343 (0.08), 350 (0.55), 355 (0.31), 358 (0.52), 368 (0.28), 398 (0.38), 421 (−0.14), 431 (0.45), 437 (0.08), 443 (0.30), 451 (0.39), 474 (1.25), 492 (0.49), 500 (0.62), 586 (0.78), 610 (0.71), 647 (0.79), 678 (0.94), 694 (0.95), 711 (0.69), 760 (1.10), 790 (1.08), 829 (0.76), 878 (0.95), 904 (1.29), 905 (0.86), 936 (1.31), 1020 (0.83), 1042 (0.80), 1145 (1.05), 1169 (1.08), 1306 (0.74), 1349 (0.40), 1354 (0.76), 1362 (0.32), 1471 (0.95), 1475 (0.72).", "In DFT the crystal has no imaginary mode at the wavevectors that were calculated for these numbers, at the volume that it has at rest. It is stable throughout the zone in the learned potentials PET-OMAD, PET-MAD and PET-OMat, on structures that the potentials relaxed and DFT didn't. Left out are defects, melting and other changes of phase, and any anharmonicity beyond the modes' shift with strain.", "A separate calculation of its harmonic spectrum, by frozen waves, found no imaginary mode at its own wavevectors.", "The remaining notes are on the crystal's structure and ground state.", "The crystal's relaxation began in space group Cc with 16 atoms in the primitive cell, and ended within 0.03 Å of the higher symmetry of space group C2/c."]}, "run_times": {"this_property": ["The learned potential PET-OMAD, relaxation, and quasi-harmonic phonons in supercells (16-atom unit cell): 2.1 min on 16 vCPUs (AMD EPYC).", "The learned potential PET-MAD, relaxation, and quasi-harmonic phonons in supercells (16-atom unit cell): 2.2 min on 16 vCPUs (AMD EPYC).", "The learned potential PET-OMat, relaxation, and quasi-harmonic phonons in supercells (16-atom unit cell): 2.0 min on 16 vCPUs (AMD EPYC).", "r²SCAN single point, 52 runs (16 atoms, 147 k-points): 11 to 17 s each on 4 vCPUs (AMD EPYC), summing to 12 min.", "r²SCAN single point, 616 runs (32 atoms): from 5 s (30 k-points) to 15 s (36 k-points) on 16 vCPUs, summing to 93 min.", "Together these used 27 vCPU-hours."]}}